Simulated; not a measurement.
{"formula": "Yb4Mg3H14", "space_group": "P-62m", "property": "refractive index and optical absorption", "method": {"name": "r²SCAN with spin–orbit coupling, by independent particles, with the shift that would give HSE06's gap without the coupling, and without excitons, local fields or phonons", "program": "dft", "known_error": "We have no test on compounds of ytterbium, and in our tests on 54 other crystals with direct gaps over 1.2 eV, it missed the refractive index measured below the gap by 3% on average."}, "notes": ["Each transition is smeared by 0.1 eV, which limits how well an onset is placed.", "HSE06 puts ytterbium's filled 4f levels too high, so a gap that starts from them is too narrow, and far too narrow with the coupling.", "The remaining notes are on the crystal's structure and ground state.", "r²SCAN binds trivalent Yb too weakly, by about 0.6 eV for each Yb atom beyond its usual error, and divalent YbCl₂ by 0.4, in our tests against measurement.", "r²SCAN puts ytterbium's filled 4f states too high, so the real gap may be much wider than r²SCAN's.", "With spin–orbit coupling a gap in r²SCAN is usually too narrow, so it needn't be nearer the real one than the gap without."], "caution": "Some of these results are doubtful; see the notes after them.", "values": {"refractive_index_at_long_wavelengths": 2.61, "electronic_permittivity": 6.82, "refractive_index_at_589_nm": 3.89, "refractive_index_at_589_nm_by_polarisation": {"across c": 3.83, "along c": 4.01}, "birefringence_at_long_wavelengths": 0.054, "birefringence_at_589_nm": 0.179, "abbe_number": null, "onset_of_direct_absorption_at_1_per_μm_eV": 2.05, "onset_above_band_gap_eV": 0.02, "onset_of_direct_absorption_at_10_per_μm_eV": 2.07, "direct_absorption_at_589_nm_per_μm": 13, "efficiency_of_an_ideal_solar_cell_0.5_μm_thick_by_direct_absorption_percent": 21.5}, "structure": {"cell": {"a": 6.115, "c": 6.712}, "sites": [["Yb", "2c", "1/3", "2/3", 0], ["Yb", "2e", 0, 0, 0.2339], ["Mg", "3g", 0.4383, 0, 0.5], ["H", "2d", "1/3", "2/3", 0.5], ["H", "3f", 0.7367, 0, 0], ["H", "3g", 0.7739, 0, 0.5], ["H", "6i", 0.382, 0, 0.2163]], "relaxed_in": "r²SCAN", "starting_structure": "a calculated one from the Materials Project"}, "ground_state": {"method": "r²SCAN", "program": "dft", "energy_above_hull_meV_per_atom": 14, "magnetic_order": "none"}, "notes_on_the_results": {"notes": ["The shift to HSE06's gap, of 1.64 eV, is probably set by d or f levels. It would then be false for the other transitions, and this spectrum far from the real one.", "Every transition is moved up by 1.64 eV, which without the coupling would make the least direct gap 2.39 eV, as in HSE06. The coupling narrows r²SCAN's least direct gap by 0.34 eV, to 0.41 eV, which the shift makes 2.05 eV. It narrows r²SCAN's band gap by 0.34 eV, and the same change turns the 2.37 eV in HSE06 into 2.03 eV.", "The absorption at 589 nm is rough: near that height above the edge, a sum on this k-mesh without the coupling is up to 20% off the converged absorption. The absorption that is given below without the coupling is the converged one.", "Up to 9 eV, the mean ε₂, smoothed, has peaks of 13 at 2.5 eV, 3.6 at 3.9 eV and 7.5 at 7.7 eV.", "Light of 589 nm lies above the direct gap, so the index there is the real part of a complex one, which we haven't tested and which can change fast with the wavelength. The mean index doesn't rise from 656 nm to 486, where it is 3.37 and 3.13, so it has no Abbe number.", "Sunlight (AM1.5G) offers 13.9 mA/cm² above the band gap of 2.03 eV, of which a film 500 nm thick on a mirror, with no reflection at its front, absorbs 13.5. With only the radiative loss of a perfect absorber with that gap, a film's efficiency would be 21.5%. That is as uncertain as the absorption near the edge.", "Without the coupling, by the same functional and shift, absorption would reach 1 per μm at 2.39 eV, which is 0.02 eV above its band gap of 2.37 eV; the index at 589 nm would be 2.90; a film's efficiency would be 14.6%.", "The shift exceeds the unshifted direct gap with the coupling, so the strength of the absorption near the edge is uncertain. r²SCAN misplaces the f levels of Yb, so the transitions from or to them are unreliable.", "HSE06's own gap with the coupling is 1.84 eV, where this spectrum takes 2.03."]}, "run_times": {"this_property": ["HSE06 single point with band energies (21 atoms, 100 k-points, bands at 7 k-points): 3.0 min on 16 vCPUs (AMD EPYC).", "r²SCAN+SOC single point with band energies (21 atoms, 100 k-points, with a search for the band edges over many further k-points): 2.6 min on 16 vCPUs (AMD EPYC).", "r²SCAN+SOC single point with independent-particle optics (21 atoms, 180 k-points, 11,520-point k-mesh for the optics, 146 empty bands): 67 min on 32 vCPUs (AMD EPYC).", "r²SCAN single point with independent-particle optics (21 atoms, 180 k-points, 11,520-point k-mesh for the optics, 73 empty bands): 7.2 min on 16 vCPUs (AMD EPYC).", "r²SCAN single point with independent-particle optics (21 atoms, 6×6×6 k-mesh, 73 empty bands): 9.7 min on 4 vCPUs (AMD EPYC).", "Together these used 40 vCPU-hours."]}}